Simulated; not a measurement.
{"formula": "Ga2AlSb3", "space_group": "I-4m2", "property": "self-trapping of a carrier as a small polaron", "of": {"carrier": "electron"}, "method": {"name": "r²SCAN+rVV10 supercell at one k-point, searched from several distortions in PBEsol, with the carrier's self-interaction avoided by taking its energy from an orbital of the distorted, neutral cell and its forces from a run with a twentieth of it", "program": "VASP 6.6.1, with our DFT code for the permittivities", "known_error": "In 34 cases in oxides and halides, of which only three were free holes, it agreed with measurement on whether a carrier traps itself."}, "notes": ["A starting distortion around a single atom was calculated for Ga, and for no other element.", "The values leave out spin–orbit coupling.", "The remaining notes are on the crystal's structure and ground state.", "Without spin–orbit coupling, a narrow gap in r²SCAN+rVV10 of a compound of Sb, Te, Hg or Tl can be too wide as well as too narrow.", "With spin–orbit coupling a gap in r²SCAN+rVV10 is usually too narrow, so it needn't be nearer the real one than the gap without."], "structure": {"cell": {"a": 4.329, "c": 18.37}, "sites": [["Ga", "4e", 0, 0, 0.3328], ["Al", "2a", 0, 0, 0], ["Sb", "2c", 0, 0.5, 0.25], ["Sb", "4f", 0, 0.5, 0.584]], "relaxed_in": "r²SCAN+rVV10", "starting_structure": "a guess, made by putting other elements into another crystal's structure, and relaxing or resizing it with learned potentials"}, "values": {"trapping_energy_eV": 0.0}, "ground_state": {"method": "r²SCAN+rVV10", "program": "our DFT code", "energy_above_hull_meV_per_atom": 3, "magnetic_order": "none"}, "notes_on_the_results": {"notes": ["The supercell has 54 atoms, and its images lie 13.0 Å apart. In that cell, at one mean-value k-point, away from Γ, VASP relaxed one starting distortion with PBEsol, in which it never bound the electron, and then that one with r²SCAN+rVV10. In r²SCAN+rVV10, at that k-point, the undistorted cell's lowest empty orbital is 50% on Ga, 44% on Sb and 5% on Al, counting only what lies within spheres about the atoms, which would miss much of it if it is s-like.", "No self-trapped electron was found. From the likeliest starting structure it spread too far to count as localised in both functionals, even when the forces that it exerts on the atoms were artificially increased. So the trapping energy is given as 0. A large polaron, wider than the cell, isn't ruled out."]}, "run_times": {"this_property": ["Our DFT code, r²SCAN single point, 2 runs (6 atoms): 6 s (64 k-points) and 9 s (243 k-points) on 4 vCPUs (AMD EPYC).", "Our DFT code, r²SCAN single point with band energies, 2 runs (6 atoms, 147 k-points): 8 s (bands at 12 k-points) and 14 s (bands at 92 k-points) on 4 vCPUs (AMD EPYC).", "Our DFT code, r²SCAN DFPT Γ-point phonons, permittivity and Born charges with their ground state (6 atoms, 147 k-points, 1,176-point k-mesh for the density and further k-points of its own for the field's response): 53 s on 16 vCPUs (AMD EPYC).", "pydefect, finite-size charge corrections: 2 s on 4 vCPUs (Intel Xeon)."]}}